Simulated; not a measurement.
{"material": "amorphous SiO₂/largely crystalline HfO₂ with an oxide layer of 50% Ag and 50% Ba", "family": "dipole layers between amorphous silica and largely crystalline hafnia", "design": {"dopant": "Ag", "codopant": "Ba", "share": 50}, "added_cations_1e14_per_cm2": {"Ag": 3.63, "Ba": 3.63}, "method": "Learned potentials made this structure. NEP89 quenched the two films, and PET-MAD relaxed them, and then, with every mass set to 25 u, melted the middle of the stack at 5000 K, held it at 3200 K for 4.5 ps, cooled it to 1400 K in 9 ps and then to 100 K, and relaxed it. r²SCAN at 500 eV (PAW, Γ point, dipole correction) then relaxed it for up to 12 steps, towards 0.12 eV/Å. Atoms tagged 0 stayed where the potentials put them, and those tagged 2 moved as one body. The undoped stacks' and crystalline oxides' values were calculated beforehand in the DFT code, with the same PAW files. A threshold shift is the vacuum step of a blank, which is the same stack with a layer of HfO₂, less this stack's.", "check_against_measurements": "This method missed its check: for six elements, differences between mean shifts were 0.32 V off, where 0.25 was allowed and predicting no change gives 0.44. That supports a large change's direction, and not its size. The other quantities are unchecked. No measured shift was compared for Ag. No measured shift was compared for Ba.", "limits": "There is no silicon channel, gate metal or fixed charge, and the layer was put at the interface by hand. The potentials have no explicit long-range electrostatics. PET-MAD's energies favour large dipoles more than r²SCAN's do, so it probably exaggerates differences between layers. The slab's free faces can set its gap. The melt's height is fixed by an assumed volume for each oxide, which the added thickness mostly repeats.", "note": "This is one small glass. Its step scatters from glass to glass by 0.6 to 1.2 V, depending on the layer, so only the mean of many is a prediction. A state's shares are as the DFT code divides it among the atoms, and another division would give other shares.", "zero_of_the_shifts": "The blank only adds HfO₂ to HfO₂, which should shift nothing, yet its vacuum step lies 0.26 ± 0.05 V from that of the stack with no layer, for an unknown cause. So the zero of these shifts is unsure by about that much, and those from the blank were mostly more negative than the measured ones.", "threshold_shift_of_all_cells_V": {"mean": -1.157, "standard_error": 0.089, "cells": 121, "mean_from_the_stack_with_no_layer": -0.899}, "r2SCAN": {"vacuum_step_hafnia_less_silica_eV": -0.456, "slab_gap_eV": 2.456, "highest_filled_state_shares": {"O": 0.46, "Si": 0.0, "Hf": 0.03, "Ag": 0.5, "Ba": 0.0}, "lowest_empty_state_shares": {"O": 0.4, "Si": 0.02, "Hf": 0.04, "Ag": 0.52, "Ba": 0.02}, "threshold_shift_V": -0.278, "largest_force_left_eV_per_angstrom": 0.119, "dopants": {"Ag": {"effective_coordination_number": 3.4, "oxygen_bond_angstrom": 2.352, "share_of_its_oxygens_on_Si": 0.38, "share_of_its_oxygens_on_Hf": 0.62}, "Ba": {"effective_coordination_number": 4.84, "oxygen_bond_angstrom": 2.662, "share_of_its_oxygens_on_Si": 0.83, "share_of_its_oxygens_on_Hf": 0.33}}, "Si_O_Si_bridges": 43, "oxygens_on_one_Si": 10, "O_O_bonds": 0}, "structure_from_the_learned_potentials": {"cell_angstrom": [10.5, 10.5, 29.0], "elements": "O O Si O O O O O O O Si O O O Si Si O O Si Si O O Si Si O O Si O Si Si O Si Si Si Si Si O Si Si O Si O Si O O O O O Si O O O O O O Si O O O O O O O Si O O Si O O O O O O Hf Hf Hf O O O Hf O O O O O Hf O O O Hf Hf Hf O O O Hf O O O O O Hf O O O O O O O Hf O O O O Hf O Hf O O Hf Hf O O O Hf O O O O O Hf O Hf Hf Hf Hf O Hf O O O Hf O Hf O Ag O Ag Ba O Ag O Ag O Ba Ba O Ba", "tags": "10100010110100101111011010000011100011111111101011110000100000100001011122112221211122111112122221211212212122121111121221112222222111121112222111111111111111", "positions_angstrom": [[8.802, 9.188, 9.943], [10.096, 2.97, 6.097], [2.536, 1.76, 12.737], [10.276, 7.886, 8.22], [8.275, 9.634, 7.577], [0.673, 5.413, 7.339], [7.648, 3.068, 10.03], [6.567, 9.819, 5.432], [1.245, 6.296, 9.775], [2.706, 0.294, 13.257], [7.968, 6.648, 6.446], [7.44, 5.665, 12.931], [10.433, 0.871, 7.642], [6.603, 4.826, 8.438], [7.494, 6.66, 11.642], [10.237, 1.318, 6.087], [5.38, 4.799, 14.068], [10.29, 4.23, 13.777], [9.916, 10.275, 10.467], [2.335, 5.502, 10.66], [8.426, 7.992, 5.59], [3.415, 2.064, 11.314], [6.406, 4.348, 12.897], [3.906, 7.888, 7.996], [3.549, 6.414, 11.197], [9.047, 0.356, 5.463], [1.273, 0.52, 8.473], [5.052, 3.951, 6.616], [8.095, 9.594, 5.964], [8.754, 8.41, 8.529], [5.879, 4.432, 11.267], [4.523, 7.752, 11.042], [3.154, 2.632, 9.775], [2.573, 0.771, 5.933], [4.541, 2.48, 7.067], [5.128, 10.182, 6.097], [4.308, 8.761, 12.219], [0.43, 3.862, 12.363], [9.033, 9.042, 12.982], [8.573, 7.758, 12.095], [6.943, 4.531, 10.001], [6.11, 7.302, 11.099], [3.643, 2.217, 15.479], [2.852, 4.212, 9.843], [1.624, 4.948, 12.037], [2.347, 10.496, 7.368], [10.051, 9.968, 12.051], [4.578, 6.407, 7.847], [9.245, 2.905, 9.907], [9.972, 3.753, 11.078], [8.0, 5.721, 10.41], [1.03, 2.334, 12.487], [7.896, 7.128, 8.015], [5.435, 1.147, 6.779], [3.135, 2.264, 6.271], [9.962, 4.317, 7.059], [9.505, 1.321, 10.183], [4.354, 2.448, 8.674], [2.32, 7.533, 7.757], [6.473, 6.124, 6.089], [8.878, 5.3, 6.336], [1.109, 0.936, 5.252], [4.198, 8.354, 9.532], [0.96, 6.769, 8.233], [9.624, 3.639, 8.506], [4.681, 8.892, 6.982], [5.628, 5.337, 7.24], [1.859, 1.862, 9.182], [3.78, 10.468, 5.173], [9.886, 8.455, 14.265], [3.123, 2.703, 13.973], [0.832, 10.038, 9.684], [5.724, 5.706, 21.816], [6.979, 2.204, 23.398], [8.519, 7.512, 18.544], [6.122, 2.348, 19.756], [8.448, 5.708, 22.003], [5.725, 2.204, 21.816], [5.687, 0.455, 23.772], [3.237, 0.584, 18.53], [5.686, 7.461, 23.772], [2.884, 7.259, 16.322], [9.91, 9.176, 18.127], [10.003, 1.817, 17.978], [0.432, 3.956, 23.764], [9.564, 7.456, 22.291], [2.348, 9.25, 18.165], [9.782, 7.481, 20.187], [7.116, 7.484, 20.028], [3.571, 3.939, 18.274], [6.05, 0.888, 16.871], [6.981, 9.203, 23.398], [9.767, 0.406, 20.16], [3.2, 2.207, 22.012], [5.728, 9.201, 21.814], [9.562, 3.956, 22.29], [0.433, 0.456, 23.765], [10.214, 3.928, 20.125], [8.449, 9.205, 22.004], [7.09, 4.081, 19.791], [4.795, 2.136, 18.147], [4.312, 7.459, 22.302], [5.166, 1.605, 15.248], [8.129, 7.454, 23.821], [2.874, 3.956, 23.824], [9.854, 6.034, 18.033], [5.686, 3.958, 23.773], [1.769, 0.413, 19.954], [8.127, 3.956, 23.816], [1.724, 9.205, 23.397], [7.887, 0.423, 16.266], [0.432, 7.456, 23.765], [4.559, 7.622, 19.871], [7.111, 0.478, 19.878], [6.026, 5.788, 19.595], [2.103, 5.314, 18.496], [0.512, 2.077, 19.669], [0.475, 5.7, 21.808], [7.347, 9.152, 18.085], [1.726, 5.704, 23.396], [6.981, 5.706, 23.397], [4.623, 5.702, 18.096], [2.242, 2.506, 18.753], [7.274, 2.068, 17.995], [9.562, 0.457, 22.292], [3.197, 9.209, 22.012], [2.873, 0.457, 23.827], [3.198, 5.708, 22.01], [0.472, 2.204, 21.81], [8.129, 0.455, 23.819], [4.313, 0.457, 22.303], [4.509, 0.392, 20.173], [8.626, 0.398, 18.387], [0.773, 9.177, 19.66], [5.92, 9.271, 19.655], [4.314, 3.959, 22.301], [2.884, 1.074, 16.365], [3.137, 7.206, 18.263], [3.581, 3.646, 16.259], [0.474, 9.201, 21.81], [8.445, 2.205, 22.003], [1.726, 2.206, 23.396], [2.872, 7.456, 23.825], [0.478, 5.776, 19.631], [7.83, 9.995, 13.437], [6.399, 5.459, 15.919], [4.958, 9.979, 17.826], [8.676, 4.013, 17.973], [3.062, 5.532, 14.433], [1.757, 7.408, 19.792], [8.124, 8.748, 15.734], [4.546, 3.929, 20.115], [9.842, 6.282, 14.142], [7.064, 2.916, 13.144], [8.926, 1.887, 14.331], [5.503, 0.384, 12.576], [7.172, 6.153, 17.815], [1.851, 9.357, 15.322]]}, "structure_after_r2SCAN": {"cell_angstrom": [10.5, 10.5, 29.0], "elements": "O O Si O O O O O O O Si O O O Si Si O O Si Si O O Si Si O O Si O Si Si O Si Si Si Si Si O Si Si O Si O Si O O O O O Si O O O O O O Si O O O O O O O Si O O Si O O O O O O Hf Hf Hf O O O Hf O O O O O Hf O O O Hf Hf Hf O O O Hf O O O O O Hf O O O O O O O Hf O O O O Hf O Hf O O Hf Hf O O O Hf O O O O O Hf O Hf Hf Hf Hf O Hf O O O Hf O Hf O Ag O Ag Ba O Ag O Ag O Ba Ba O Ba", "tags": "10100010110100101111011010000011100011111111101011110000100000100001011122112221211122111112122221211212212122121111121221112222222111121112222111111111111111", "positions_angstrom": [[8.802, 9.212, 9.928], [10.096, 2.97, 6.097], [2.438, 1.894, 12.575], [10.276, 7.886, 8.22], [8.275, 9.634, 7.577], [0.673, 5.413, 7.339], [7.612, 3.039, 9.978], [6.567, 9.819, 5.432], [1.216, 6.343, 9.775], [2.632, 0.452, 13.144], [7.968, 6.648, 6.446], [7.451, 5.611, 12.852], [10.433, 0.871, 7.642], [6.603, 4.826, 8.438], [7.525, 6.634, 11.591], [10.237, 1.318, 6.087], [5.327, 4.882, 13.916], [10.21, 4.27, 13.712], [9.905, 10.294, 10.481], [2.312, 5.508, 10.598], [8.426, 7.992, 5.59], [3.382, 2.121, 11.204], [6.355, 4.342, 12.802], [3.906, 7.888, 7.996], [3.572, 6.364, 11.112], [9.047, 0.356, 5.463], [1.273, 0.52, 8.473], [5.052, 3.951, 6.616], [8.095, 9.594, 5.964], [8.754, 8.41, 8.529], [5.826, 4.447, 11.186], [4.532, 7.718, 11.029], [3.114, 2.677, 9.695], [2.573, 0.771, 5.933], [4.541, 2.48, 7.067], [5.128, 10.182, 6.097], [4.212, 8.642, 12.255], [0.36, 3.947, 12.308], [8.95, 8.964, 12.933], [8.685, 7.661, 11.995], [6.929, 4.51, 9.978], [6.132, 7.325, 11.107], [3.475, 2.614, 15.171], [2.787, 4.249, 9.718], [1.578, 4.992, 11.962], [2.347, 10.496, 7.368], [9.973, 9.99, 12.076], [4.578, 6.407, 7.847], [9.214, 2.918, 9.898], [9.865, 3.842, 11.047], [7.985, 5.7, 10.349], [0.918, 2.386, 12.285], [7.896, 7.128, 8.015], [5.435, 1.147, 6.779], [3.135, 2.264, 6.271], [9.962, 4.317, 7.059], [9.496, 1.343, 10.207], [4.354, 2.448, 8.674], [2.32, 7.533, 7.757], [6.473, 6.124, 6.089], [8.878, 5.3, 6.336], [1.109, 0.936, 5.252], [4.216, 8.36, 9.528], [0.96, 6.769, 8.233], [9.624, 3.639, 8.506], [4.681, 8.892, 6.982], [5.628, 5.337, 7.24], [1.828, 1.899, 9.109], [3.78, 10.468, 5.173], [9.692, 8.499, 14.293], [2.926, 2.998, 13.676], [0.833, 10.064, 9.707], [5.65, 6.19, 21.334], [6.905, 2.688, 22.915], [8.466, 8.006, 18.075], [6.123, 2.895, 19.292], [8.374, 6.192, 21.52], [5.651, 2.689, 21.333], [5.613, 0.939, 23.29], [3.156, 1.059, 18.128], [5.612, 7.945, 23.289], [2.746, 7.698, 15.944], [9.868, 9.648, 17.638], [10.01, 2.21, 17.443], [0.358, 4.441, 23.282], [9.49, 7.94, 21.808], [2.294, 9.699, 17.784], [9.707, 7.95, 19.702], [7.058, 7.961, 19.569], [3.504, 4.414, 17.857], [5.981, 1.37, 16.471], [6.908, 9.687, 22.915], [9.668, 0.893, 19.677], [3.126, 2.691, 21.529], [5.654, 9.685, 21.332], [9.488, 4.44, 21.807], [0.359, 0.94, 23.282], [10.102, 4.398, 19.618], [8.375, 9.689, 21.521], [7.083, 4.616, 19.312], [4.762, 2.616, 17.726], [4.238, 7.943, 21.82], [4.959, 1.946, 14.9], [8.055, 7.938, 23.338], [2.8, 4.44, 23.342], [9.799, 6.526, 17.51], [5.612, 4.443, 23.29], [1.664, 0.893, 19.504], [8.053, 4.44, 23.334], [1.65, 9.689, 22.915], [7.766, 0.794, 15.819], [0.358, 7.94, 23.282], [4.493, 8.098, 19.434], [7.02, 0.986, 19.348], [5.966, 6.281, 19.145], [2.038, 5.772, 18.094], [0.422, 2.561, 19.181], [0.401, 6.184, 21.326], [7.278, 9.62, 17.656], [1.652, 6.188, 22.914], [6.907, 6.19, 22.915], [4.557, 6.175, 17.645], [2.202, 3.004, 18.403], [7.281, 2.604, 17.51], [9.489, 0.941, 21.809], [3.123, 9.693, 21.529], [2.799, 0.941, 23.344], [3.124, 6.192, 21.528], [0.398, 2.688, 21.327], [8.055, 0.939, 23.337], [4.239, 0.941, 21.82], [4.431, 0.839, 19.725], [8.577, 0.868, 17.89], [0.702, 9.646, 19.208], [5.85, 9.758, 19.198], [4.24, 4.443, 21.818], [2.678, 1.523, 16.07], [3.062, 7.659, 17.874], [3.441, 4.075, 15.875], [0.4, 9.686, 21.327], [8.371, 2.689, 21.521], [1.652, 2.69, 22.914], [2.798, 7.94, 23.342], [0.382, 6.231, 19.15], [7.617, 9.821, 13.215], [6.438, 5.817, 15.548], [4.886, 10.448, 17.381], [8.596, 4.525, 17.19], [3.125, 6.042, 14.06], [1.663, 7.864, 19.361], [7.416, 8.919, 15.374], [4.536, 4.422, 19.656], [9.468, 6.212, 14.569], [6.979, 2.896, 13.019], [9.003, 1.862, 13.923], [5.344, 0.402, 12.552], [7.094, 6.693, 17.339], [1.497, 9.713, 15.21]]}, "run_times": ["melt and quench of 2 cells with the learned potential PET-MAD, 64 runs (158 atoms): 1,926 to 5,491 s each on 4 vCPUs (AMD EPYC, Intel Xeon).", "r²SCAN relaxation, 122 runs (158 atoms): 113 to 1,238 s each on 16 vCPUs (AMD EPYC, Intel Xeon).", "HSE06 single point, 3 runs (158 atoms): 436 to 869 s each on 16 vCPUs (AMD EPYC, Intel Xeon)."]}